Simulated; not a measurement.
{"film": "amorphous InGaZnO₄ of low density (5.53 g/cm³)", "defect": "a doubly ionised oxygen vacancy", "series": "Oxygen vacancies in whole cells of amorphous In–Ga–Zn oxides, from film to film", "method": "Plane-wave PAW DFT in our DFT code, at the one k-point (¼, ¼, ¼) and at the film's own fixed lattice. r²SCAN found the structures, with the middle of a smooth cutoff at 330 eV in the searches and then at 540 eV. HSE06, DD-PBE0 and HISS are single points at those structures, at 510 eV. DD-PBE0 has 1/ε∞ = 0.292 of exact exchange, by the film's calculated ε∞, and HISS is a double range-separated hybrid. An even number of electrons was relaxed without spin, and then tested for a lower magnetic state in r²SCAN, but not in the hybrids. \"HSE06, relaxed\" has each structure converged again in HSE06. The search alone was at the k-point (½, ½, ½). A site is named by the metals about its O in the perfect film. A vacancy's site is the O's place that is left over when all O are matched to those by the least movement. The vacancy was relaxed at every O, and again with each near O halfway into it. Further starts came from a learned potential, which relaxed nine hard shakes at every O, and annealed the 16 lowest sites for 16 ps at up to 900 K. The neutral vacancy was relaxed at every O and about the lowest ionised forms, with metals drawn together, but had no anneal of its own, which may raise the level. A neutral form counts only if it keeps its electrons, though one that gives them to the conduction band may lie lower. A minimum or a hop wasn't kept if its atoms that move over 0.5 Å (16 or more, for a neutral form) form a chain across the cell, and so join their own images. A glass can relax for good when it's disturbed. So at low or limiting minima the defect was undone and the film relaxed, and any gain of over 0.05 eV was added back there, and at each minimum that is nearer to that film than to the first. That test can miss a gain, so a low site may still owe some of its depth to one. It can also find a gain that a form hadn't taken, which puts that form too high. A vacancy's O was put back in its own place and in other holes, 24 of them for the lowest sites. A minimum's chain across the cell was counted from the first film. But once the search had ended, up to two refused minima of charge +2 were tested further, if they lay over 0.05 eV under the lowest and had no chain as counted from a film that had relaxed for good. Each was kept if it stayed that low after more tests for a gain, and also after allowing for its change against plain vacancies in a cell four times as large. A gain that those tests found was also added back at any kept minimum that is nearer to its film than to every earlier one. The table's energies are r²SCAN single points at 540 eV on the search's structures. An O's lowest minimum may also be one that the search for hops came upon, and the low sites were searched hardest. The cell's lowest were relaxed again at 540 eV. A linear fit of ours, of the hybrids' energies to interatomic distances, then picked any further minima of charge +2 that a hybrid might put under the lowest, and up to three of those were converged too. One was passed over if it lay in another relaxed film, or if its own or a neighbour's undoing showed a gain in r²SCAN, or by that fit one of over half its depth in a hybrid. No value is the fit's. A formation energy has the Fermi level at the same method's conduction edge, with the atoms at rest, counts O from ½O₂ and H from ½H₂, and has Kumagai and Oba's correction for a charge's images, as the mean over the cell's converged structures at that charge. The level is the Fermi level at which the lowest forms that were found at the two charges tie, wherever they lie in the cell. It's counted from that edge, so one in the gap is negative. Lengths, charges and harmonic wavenumbers are r²SCAN's. In, Ga and Zn count as bonded to O within 2.65, 2.35 and 2.5 Å, and to H within 2.45, 2.2 and 2.25. A bond to O is broken or made if it passes that by 0.15 Å on both sides.", "film's_making": "The film is modelled by 8 cubic, periodic and stoichiometric cells of 168 atoms, with no surface and no hydrogen of their own. A learned potential cooled each from a melt, at 10 K/ps from 1,900 to 700 K, in a swollen box that it then released, which left it less dense, with wider voids. r²SCAN relaxed the cells to zero pressure, though a cube keeps a shear stress of about 1 GPa, and aged them: it put a vacancy (neutral, and +2) or a proton at each O, or a hydride beside each metal atom, relaxed, undid that and relaxed again, and kept any form that was over 0.04 eV lower with no O–O or metal–metal bond. A wider search can still find lower ones. A sputtered or ALD film isn't made so, and its structure may differ.", "known_errors": "In six cells of different compositions, r²SCAN's search for the ionised vacancy went on with more starts at every O, about 65% more hops and a longer anneal at 1,000 K, which lowered the lowest site in two, by 0.05 and 0.15 eV (2 and 10% of the long-range barrier). None of those cells was of lowered density. A minimum that is nearer to several relaxed films than to the first takes the greatest of their gains, which may be too much. At the search's own sites every method takes r²SCAN's gain, which the lowest has in about a third of the cells. Some of a site's depth in a hybrid may be a gain of the film's that r²SCAN lacks. The remaining tests were of defects at single sites in such films. Forms in five compositions were relaxed again in cells eight times as large, in r²SCAN at the lower cutoff and with no new search. Some bare vacancies then gave their electrons to the band, and fell by 0.4 to 1.5 eV (30% of r²SCAN's gap or more), so the small cell can hold forms that a film wouldn't. They were all three neutral ones whose filled level lay within 0.3 eV of the conduction edge, three of 13 from there to 0.7, and seven of nine at +1 within 0.6, but none of 13 deeper forms. With electrons kept at the defect, 39 levels moved by 0.05 eV (root mean square; 4% of that gap), and 81 formation energies by 0.06, but 20 others, in which more than five atoms move over 0.5 Å, by 0.18 (15%). At the same structures, 16 r²SCAN levels differed in VASP by 0.04 eV, and 40 formation energies by 0.07 (root mean squares; 3 and 5% of the gap). From each method's conduction edge, 29 levels lay on average 0.57 eV higher in r²SCAN than in the RPA with G₀W₀'s edge, and 0.40 higher in HSE06 (19 and 14% of G₀W₀'s gap). DD-PBE0's and HISS's differed from the RPA's by 2 and 5% of it (root mean squares), though their gaps are 17% wider.", "lab_check": "We found no measured thermodynamic level or formation energy of this defect in an amorphous film, so those and their trends with composition are unchecked. In crystalline ZnO, each method makes the vacancy deep, with no stable +1 charge, as is observed. Its filled level's depth there was 32% (1.0 eV) less than its absorption peak's energy in HSE06, which misses our bar of 0.8 eV, and 9 to 11% less in DD-PBE0 and HISS. With no bar set, 53 neutral vacancies' filled levels in amorphous InGaZnO₄ were compared with the mean optical depths of states in two sorts of transistor, which were put down to vacancies only by comparison with DFT. On average HSE06's were 17 and 31% too shallow, DD-PBE0's 36 and 13% too deep, and HISS's within 15%. HSE06's gap of amorphous InGaZnO₄ is 21% under measured ones, and DD-PBE0's and HISS's are 8 to 9% over.", "cell": {"name": "cell 2", "atoms": "In24 Ga24 Zn24 O96", "side_Å": 12.94, "film's_density_g/cm³": 5.53, "defects_per_cm³": "5e+20"}, "table_in_r²SCAN": {"columns": "the O that was taken out and its metals; after a plain relaxation, the O whose place is vacant, the furthest move of an atom in Å and the energy; and the energy of the lowest minimum that was found with the first O's place vacant. Energies are in eV, over the table's lowest.", "rows": ["72 In2Zn2 72 0.6 1.15 1.14", "73 InGa2Zn 104 2.2 0.25 1.91", "74 InZn3 74 0.9 1.72 1.40", "75 In4 75 1.0 1.68 1.55", "76 InGa2Zn 103 1.4 0.26 1.25", "77 InGaZn2 164 2.3 1.43 none", "78 In2Zn2 78 1.2 0.61 0.57", "79 In2Ga 79 1.0 1.38 1.38", "80 InGa2Zn 98 2.7 0.44 2.28", "81 In2Ga 81 1.0 1.11 0.94", "82 InZn2 82 0.8 3.02 2.94", "83 In2Zn2 83 0.7 1.54 1.54", "84 InGaZn 84 1.4 1.69 1.69", "85 InGaZn2 85 1.0 0.89 0.49", "86 Ga2Zn2 86 1.9 1.76 1.76", "87 In2Ga 87 1.2 1.29 0.79", "88 InGaZn2 88 1.8 0.59 0.59", "89 In4 89 0.9 1.40 1.40", "90 GaZn2 90 0.7 2.32 2.30", "91 In2GaZn 91 0.8 2.54 2.54", "92 InGaZn2 92 0.7 2.48 2.44", "93 In2Ga 93 1.4 1.29 0.58", "94 InGaZn2 94 0.6 2.28 2.28", "95 In2GaZn 95 0.9 1.89 1.89", "96 InZn2 96 0.6 1.93 1.89", "97 In2Ga 97 0.7 2.60 2.50", "98 GaZn2 98 0.6 0.44 0.44", "99 Ga2Zn 144 2.4 1.59 1.38", "100 In2Zn 100 0.8 2.05 1.72", "101 Ga2Zn 101 1.4 0.94 0.94", "102 Ga2Zn 102 1.2 2.37 2.37", "103 InGaZn 103 1.3 0.26 0.14", "104 InGaZn 104 1.8 0.25 0.22", "105 InGaZn 105 1.1 0.82 0.82", "106 InGaZn 106 1.1 1.97 1.83", "107 InGaZn 107 1.0 1.86 1.86", "108 In2Zn 108 0.6 1.82 1.82", "109 In2Zn 109 0.9 1.49 1.49", "110 In2GaZn 110 0.8 2.41 2.41", "111 InGa2Zn 75 1.6 2.00 2.08", "112 In2Ga 112 0.7 1.93 1.67", "113 In2GaZn 113 0.9 1.96 1.96", "114 InGaZn 84 1.7 2.07 none", "115 InGaZn 103 2.4 1.25 2.39", "116 In2GaZn 116 1.1 3.20 3.20", "117 InGaZn2 117 0.8 1.48 0.66", "118 In3Zn 118 1.4 1.31 1.31", "119 In3Zn 119 1.0 0.67 0.67", "120 GaZn2 120 1.5 1.90 1.90", "121 InGaZn 121 1.2 0.60 0.58", "122 In3Ga 122 0.8 1.12 1.12", "123 InGaZn 123 1.2 2.11 2.11", "124 In2Zn 124 0.9 2.42 1.96", "125 In2GaZn 125 1.1 2.16 2.16", "126 In2Ga2 126 0.9 2.57 1.82", "127 In2Ga2 127 0.7 0.72 0.44", "128 Ga2Zn2 128 0.8 2.64 2.64", "129 Ga2Zn 150 2.7 0.91 none", "130 InGaZn2 130 1.1 2.06 1.92", "131 In2GaZn 131 0.7 1.52 1.19", "132 In2Ga 132 0.7 2.39 1.46", "133 In2Ga 153 1.4 1.36 2.05", "134 In2GaZn 134 1.3 2.54 2.54", "135 In2Zn2 135 0.5 2.35 2.32", "136 InGa2 136 0.8 2.39 2.39", "137 In2Ga 137 1.1 0.91 0.91", "138 Ga2Zn 138 1.0 2.19 2.19", "139 GaZn2 139 0.8 1.61 1.18", "140 InGaZn2 140 1.0 1.08 0.96", "141 Ga2Zn 141 1.0 2.14 1.81", "142 In2Zn2 142 0.8 2.06 1.64", "143 In3Zn 143 1.0 1.43 1.43", "144 InGaZn2 144 0.8 1.59 1.13", "145 In2Ga 145 0.9 1.45 1.36", "146 InGa2Zn 146 0.6 0.99 0.99", "147 Ga2Zn2 147 1.2 1.67 1.43", "148 Ga2Zn 148 0.9 0.46 0.39", "149 InGaZn2 74 1.8 1.40 1.93", "150 In2Ga 150 1.0 0.91 0.00", "151 Ga2Zn 151 0.9 2.49 2.44", "152 In2Ga2 152 0.7 1.63 1.21", "153 InGa2Zn 153 1.3 1.36 1.34", "154 GaZn3 154 1.2 2.41 1.90", "155 In2Zn2 155 0.8 2.15 2.15", "156 InGa2 156 1.3 2.22 2.22", "157 InGaZn 152 1.7 1.21 0.98", "158 InGaZn 158 0.4 2.73 2.73", "159 InGaZn 159 0.9 1.44 1.18", "160 InGa2 150 2.0 1.19 none", "161 In2GaZn 161 1.2 2.36 2.31", "162 InGa2 162 1.2 1.01 0.75", "163 InGa2 163 1.0 2.28 2.28", "164 Ga2Zn 164 0.9 1.49 1.02", "165 In3 165 0.5 1.84 1.82", "166 In3Ga 166 0.9 1.63 1.47", "167 In3Zn 167 1.4 1.82 1.82"], "after_a_plain_relaxation": {"mean_eV": 1.63, "standard_deviation_eV": 0.68, "mean_by_metals_eV": {"InGa2Zn": "0.88 at 6 sites", "In3Zn": "1.31 at 4 sites", "InGaZn": "1.41 at 13 sites", "In2Ga": "1.51 at 11 sites", "InGaZn2": "1.53 at 10 sites", "GaZn2": "1.57 at 4 sites", "Ga2Zn": "1.62 at 9 sites", "In2Ga2": "1.64 at 3 sites", "In2Zn2": "1.64 at 6 sites", "InGa2": "1.82 at 5 sites", "In2Zn": "1.95 at 4 sites", "Ga2Zn2": "2.02 at 3 sites", "In2GaZn": "2.29 at 9 sites"}}}, "cell's_gap_eV": {"r²SCAN": 1.25, "HSE06": 2.41, "DD-PBE0": 3.51, "HISS": 3.3, "HSE06, relaxed": 2.49}, "lowest_at_charge_+2": [{"site": "O 150 (In2Ga)", "its_metals_in_the_perfect_film_(and_how_many_O_each_has)": "Ga at 1.85 Å (4 O), In at 2.13 Å (5 O), In at 2.13 Å (5 O)", "film's_change": {"furthest_move": "Zn by 2.13 Å", "move_over_0.5_Å": "3 Zn, 1 In, 3 Ga and 11 O", "bonds_broken": "3 In–O, 1 Ga–O and 5 Zn–O", "bonds_made": "4 In–O, 5 Ga–O and 5 Zn–O"}, "atoms_within_3.5_Å_xyz": "O 0.75 -1.05 -1.44; In -1.37 -0.69 -1.61; O -1.81 1.09 -0.72; In 1.49 -1.57 0.76; Ga -0.50 2.29 -0.11; O 0.92 1.98 -1.31; Ga 1.96 0.50 -1.60; O 0.09 2.08 1.62; O 0.88 -0.55 2.50; O 2.92 -0.25 -0.16; Ga -0.15 0.94 3.02; O 0.02 -3.04 1.03", "formation_energy_eV": {"r²SCAN": 2.21, "HSE06": 2.61, "DD-PBE0": 3.69, "HISS": 4.08, "HSE06, relaxed": 2.67}}, {"site": "O 103 (InGaZn)", "its_metals_in_the_perfect_film_(and_how_many_O_each_has)": "Ga at 1.94 Å (5 O), Zn at 1.96 Å (5 O), In at 2.19 Å (6 O)", "film's_change": {"furthest_move": "O by 1.21 Å", "move_over_0.5_Å": "2 O and 2 Ga", "bonds_broken": "2 Ga–O", "bonds_made": "2 Ga–O"}, "atoms_within_3.5_Å_xyz": "O -0.78 1.14 0.50; Zn -0.25 0.05 2.00; Ga -2.13 0.39 -0.52; O 2.18 -0.09 -0.68; In 1.58 -1.89 -0.07; O -2.07 -1.33 -1.24; Zn 1.38 -0.04 -2.49; O 1.19 -1.31 2.24; O 0.68 -2.05 -2.08; Zn 2.45 1.74 -0.47; In -0.46 3.23 0.61", "formation_energy_eV": {"r²SCAN": 2.35, "HSE06": 2.47, "DD-PBE0": 3.39, "HISS": 3.35, "HSE06, relaxed": 2.51}}], "lowest_at_charge_0,_from_216_starts": [{"site": "O 162 (InGa2)", "trapped_electrons": {"of_the_highest_filled_level": "In with 4 O has 29% (and gains 0.88 e), Zn with 4 O has 12% (and gains 0.17 e)", "closest_of_those_metals": "In–Zn at 2.67 Å, against 4.47 in the perfect film"}, "film's_change": {"furthest_move": "In by 2.03 Å", "move_over_0.5_Å": "2 In, 8 O, 2 Ga and 3 Zn", "bonds_broken": "4 In–O and 1 Zn–O", "bonds_made": "2 Ga–O and 3 Zn–O"}, "atoms_within_3.5_Å_xyz": "O -1.28 -1.35 1.07; Ga 1.03 1.47 1.29; In -1.69 0.61 -1.48; O 1.41 1.81 -0.52; O 0.84 -2.25 -1.26; O 1.06 0.07 2.50; Ga -0.43 -2.71 0.04; Ga -0.16 -1.30 2.51; O -0.55 2.30 1.69; Zn -0.39 -1.45 -2.59; Zn 1.20 1.50 -2.39; O 0.77 -2.82 1.79", "formation_energy_eV": {"r²SCAN": 2.84, "HSE06": 2.76, "DD-PBE0": 2.92, "HISS": 3.46, "HSE06, relaxed": 2.74}}, {"site": "O 81 (In2Ga)", "trapped_electrons": {"of_the_highest_filled_level": "In with 4 O has 21% (and gains 0.67 e), In with 4 O has 16% (and gains 0.49 e)", "closest_of_those_metals": "In–In at 2.77 Å, against 3.42 in the perfect film"}, "film's_change": {"furthest_move": "Ga by 0.99 Å", "move_over_0.5_Å": "1 Ga, 1 Zn and 1 In", "bonds_broken": "1 Zn–O", "bonds_made": "1 Ga–O and 1 Zn–O"}, "atoms_within_3.5_Å_xyz": "In -0.24 0.66 -1.31; In -1.43 -1.35 0.19; O 1.65 -0.08 1.96; O -1.51 2.27 -0.77; Ga 1.16 1.72 1.99; O 1.31 1.92 -1.92; O 1.82 -2.39 -0.57; O -2.67 -0.24 1.52; O -0.72 -2.66 -1.41; Ga 0.90 -2.16 -2.17; O -0.66 1.94 2.46; In 2.95 -1.22 0.73; O 0.72 -0.64 -3.17; Zn -1.55 0.14 2.94; O -2.23 0.24 -2.46; O 1.48 2.97 0.69", "formation_energy_eV": {"r²SCAN": 2.9, "HSE06": 2.66, "DD-PBE0": 2.73, "HISS": 2.98, "HSE06, relaxed": 2.67}}], "level_(+2/0)_from_the_conduction_edge_eV": {"r²SCAN": 0.32, "HSE06": 0.1, "DD-PBE0": -0.33, "HISS": -0.18, "HSE06, relaxed": 0.08}, "methods_agree_on_its_sign": false, "notes": ["The defect was undone at 39 minima of charge +2, and the film gained under 0.05 eV at each."], "run_times": ["rough r²SCAN relaxations of a search, in our DFT code, 117 runs (167 atoms): 142 to 2,043 s each on 4 vCPUs (AMD EPYC, Intel Xeon).", "relaxations with a learned potential, and not DFT, 2 runs (167 atoms): 90 to 96 s each on one shared H100.", "anneals by molecular dynamics, and relaxations with a learned potential, and not DFT, 2 runs (167 atoms): 306 to 370 s each on one shared H100.", "r²SCAN single points at the search's sites, with the search for lower states, in our DFT code, 7 runs (167 atoms): 221 to 7,280 s each on 8 vCPUs (AMD EPYC, Intel Xeon).", "r²SCAN relaxation and single point, in our DFT code, 10 runs (167 to 168 atoms): 166 to 643 s each on 8 vCPUs (AMD EPYC, Intel Xeon).", "single points in HSE06, DD-PBE0, HISS, with the search for lower states, in our DFT code, 12 runs (167 atoms): 41 to 67 s each on one H100.", "HSE06 relaxation and single point, in our DFT code, 5 runs (167 atoms): 23 to 30 s each on one H100.", "single points in HSE06, DD-PBE0, HISS, with the search for lower states, in our DFT code (168 atoms): 53 s on one H200.", "HSE06 relaxation and single point, in our DFT code (168 atoms): 19 s on one H200.", "rough r²SCAN relaxations of a search, in our DFT code (168 atoms): 52 s on 8 vCPUs (Intel Xeon).", "single points in r²SCAN, HSE06, DD-PBE0, HISS, with the search for lower states, in our DFT code (168 atoms): 119 s on one H200.", "single points in HSE06, with the search for lower states, in our DFT code (168 atoms): 36 s on one H200.", "HSE06 relaxation and single point, in our DFT code, 4 runs (167 atoms): 388 to 797 s each on 16 vCPUs (AMD EPYC, Intel Xeon).", "the whole cell's rough r²SCAN force constants, by finite differences, in our DFT code, 4 runs (167 atoms): 131 to 144 s each on one H100.", "single points in HSE06, DD-PBE0, HISS, with the search for lower states, in our DFT code, 5 runs (167 atoms): 652 to 1,099 s each on 16 vCPUs (AMD EPYC, Intel Xeon).", "the whole cell's rough r²SCAN force constants, by finite differences, in our DFT code, 11 runs (167 atoms): 5,740 to 22,091 s each on 4 vCPUs (AMD EPYC, Intel Xeon).", "r²SCAN saddle search and single point, in our DFT code, 8 runs (167 atoms): 202 to 746 s each on 8 vCPUs (AMD EPYC, Intel Xeon).", "HSE06 saddle search and single point, in our DFT code, 5 runs (167 atoms): 29 to 32 s each on one H100.", "HSE06 saddle search and single point, in our DFT code, 2 runs (167 atoms): 694 to 712 s each on 16 vCPUs (AMD EPYC).", "the molecule O₂ in each method, in our DFT code (2 atoms): 229 s on 8 vCPUs (AMD EPYC)."]}